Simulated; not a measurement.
{"material": "amorphous Hf₆₀Cu₄₀", "nominal_atomic_percent": {"Cu": 40.0, "Hf": 60.0}, "how_its_cells_were_made": "The learned potential PET-MAD-S 1.6 cooled 6 melts of about 100 atoms (starting temperature 2100 to 2500 K) at 16 to 20 K/ps, with its pressure corrected to DFT's, to 45% of their starting temperature, and then to 300 K in a few ps. VASP, in r²SCAN at one k-point, without spin, then relaxed each glass's atoms and volume at 0 K. So fast a quench leaves more disorder than a real glass has, and the composition may really crystallise or unmix.", "cell": "Number 3 of 6. One cell's values scatter about the glass's.", "atoms_in_the_cell": {"Cu": 40, "Hf": 60}, "structure": {"method": "A learned potential's quench, relaxed in r²SCAN by VASP.", "cubic_cell_side_angstrom": 12.148, "positions_angstrom": {"Cu": [[9.39, 4.09, 7.53], [11.59, 9.99, 3.22], [9.99, 4.34, 4.62], [5.73, 4.71, 3.66], [1.99, 6.77, 2.97], [9.31, 7.26, 5.23], [6.45, 9.93, 8.4], [4.93, 1.34, 1.7], [7.62, 4.69, 9.49], [2.44, 6.77, 0.19], [7.35, 9.84, 2.53], [9.3, 2.89, 10.2], [5.66, 0.68, 5.67], [6.66, 5.36, 1.44], [7.39, 0.82, 0.69], [11.13, 2.88, 6.18], [0.78, 6.18, 9.32], [9.41, 2.31, 0.71], [3.88, 9.64, 9.29], [5.66, 10.81, 10.61], [0.45, 0.88, 7.3], [8.97, 5.9, 3.16], [6.31, 10.54, 4.66], [1.54, 6.28, 5.47], [6.59, 8.57, 10.4], [10.55, 11.41, 6.55], [5.89, 5.21, 7.79], [0.36, 4.48, 4.11], [4.7, 2.32, 3.88], [6.74, 7.93, 0.8], [3.29, 6.91, 9.99], [6.85, 2.72, 4.97], [9.22, 9.28, 7.08], [4.39, 11.91, 3.68], [1.95, 11.1, 3.6], [2.49, 11.2, 8.06], [10.93, 4.93, 2.09], [1.07, 10.72, 6.23], [0.34, 1.22, 10.02], [5.68, 11.15, 1.2]], "Hf": [[11.56, 3.42, 11.73], [1.32, 8.93, 1.56], [7.75, 11.74, 6.88], [8.06, 3.4, 2.71], [7.19, 2.49, 7.72], [4.95, 3.52, 9.69], [12.04, 0.32, 4.6], [4.31, 6.58, 1.9], [7.98, 10.42, 0.07], [1.43, 8.65, 10.63], [5.11, 7.55, 8.3], [2.22, 1.8, 3.04], [11.72, 6.72, 0.11], [1.53, 3.03, 5.92], [7.11, 3.13, 11.67], [10.28, 5.33, 9.76], [9.06, 5.23, 0.42], [4.39, 3.74, 0.85], [11.42, 5.8, 6.67], [11.55, 6.91, 3.66], [4.33, 8.99, 11.99], [2.98, 0.46, 5.79], [9.2, 1.53, 4.99], [6.99, 8.45, 6.1], [8.93, 7.76, 11.16], [10.01, 1.31, 8.21], [4.52, 9.29, 3.05], [3.12, 11.5, 1.32], [6.87, 7.33, 3.36], [1.96, 8.74, 4.64], [0.31, 0.05, 1.3], [2.66, 2.03, 8.6], [10.21, 0.42, 11.21], [2.26, 4.61, 10.82], [9.72, 12.01, 2.21], [12.03, 10.83, 8.85], [11.08, 8.04, 8.94], [5.77, 6.07, 11.11], [9.05, 10.31, 4.47], [2.81, 5.12, 7.76], [8.3, 7.01, 8.25], [4.6, 3.19, 6.4], [9.67, 8.41, 1.9], [11.23, 2.51, 2.8], [9.06, 10.31, 9.42], [4.84, 0.99, 11.29], [4.47, 6.94, 5.38], [2.27, 11.45, 10.72], [1.47, 4.52, 1.55], [4.98, 0.09, 8.33], [0.13, 3.57, 8.65], [1.84, 8.21, 7.63], [3.18, 4.62, 4.04], [7.53, 0.56, 9.87], [4.29, 9.89, 6.28], [7.42, 5.27, 5.67], [11.03, 9.84, 11.79], [2.12, 1.96, 12.04], [11.42, 8.81, 5.99], [6.92, 0.52, 3.26]]}}, "density": {"method": "The volume that VASP's r²SCAN gave after the learned potential's quench.", "known_error": "Against 31 measured amorphous metals it was 3% high on average, and its root-mean-square error in a change was 9%.", "g_per_cm3": 12.3}, "resistivity": {"method": "Calculated by the Kubo–Greenwood formula, in r²SCAN without spin, by our plane-wave PAW DFT code, at 500 eV on a shifted 3×3×3 mesh. The formula's delta function is broadened to a half-width of 0.1 eV at 1/e of its height. The conductivity is averaged over the axes. The structure is VASP's relaxed one, with no thermal motion, so the temperature enters only by the Fermi function. Spin–orbit coupling, localisation beyond the cell, and a real sample's impurities, voids and surfaces are left out.", "known_error": "It narrowly missed our bar on 93 measured amorphous metals with under 40% of Mn, Fe and Co. It was about 10% low on average, and the root-mean-square error of the logarithm was 26% (32% among films), against 53% for one constant. By a split made afterwards, the 71 that are based on transition metals give 21% against 28%, with 83% of clearly different pairs in the right order, where our bar is 85%. All ten that measure over 300 µΩ cm came out at 0.4 to 0.7 of that. Only one of the 93 held nitrogen, and none was a boride or phosphide of an early transition metal.", "at_300_k_microohm_cm": 197.0, "at_other_broadenings_microohm_cm": {"0.05 eV": 196.0, "0.2 eV": 187.0, "0.4 eV": 173.0}, "notes_on_the_results": {"cautions": ["Among the checked alloys that were calculated at 100 to 200 µΩ cm, one constant did as well as this method (22%), so a small difference from another such alloy may not be real."]}}, "density_of_states": {"method": "Our sums over the same levels, in r²SCAN without spin, by our plane-wave PAW DFT code, each broadened by exp(−x²/s²) with s = 0.15 eV, and counting both spins.", "known_error": "It wasn't checked against measurements. A measured Sommerfeld coefficient is larger than the bare one, by the electrons' coupling to vibrations and spins.", "at_the_fermi_level_per_ev_and_atom": 0.79}, "run_times": ["r²SCAN ground state and Kubo–Greenwood sums in our DFT code (100 atoms): 608 s on 16 vCPUs (AMD EPYC)."]}